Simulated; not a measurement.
{"material": "amorphous SiO₂/largely crystalline HfO₂ with an oxide layer of 75% Sc and 25% Y", "family": "dipole layers between amorphous silica and largely crystalline hafnia", "design": {"dopant": "Y", "codopant": "Sc", "share": 75}, "added_cations_1e14_per_cm2": {"Sc": 5.44, "Y": 1.81}, "method": "Learned potentials made this structure. NEP89 quenched the two films, and PET-MAD relaxed them, and then, with every mass set to 25 u, melted the middle of the stack at 5000 K, held it at 3200 K for 4.5 ps, cooled it to 1400 K in 9 ps and then to 100 K, and relaxed it. r²SCAN at 500 eV (PAW, Γ point, dipole correction) then relaxed it for up to 12 steps, towards 0.12 eV/Å. Atoms tagged 0 stayed where the potentials put them, and those tagged 2 moved as one body. The undoped stacks' and crystalline oxides' values were calculated beforehand in the DFT code, with the same PAW files. A threshold shift is the vacuum step of a blank, which is the same stack with a layer of HfO₂, less this stack's.", "check_against_measurements": "This method missed its check: for six elements, differences between mean shifts were 0.32 V off, where 0.25 was allowed and predicting no change gives 0.44. That supports a large change's direction, and not its size. The other quantities are unchecked. Measured with Sc alone, in other stacks: −0.05 V for a whole film of its oxide, with fixed charge taken out (Adachi et al., ECS Transactions 11(4), 157, 2007). Measured with Y alone, in other stacks: −0.14 V for 0.1 nm of its oxide, and −0.22 V for 0.7 nm (Zheng et al., IEEE Transactions on Electron Devices, 2022).", "limits": "There is no silicon channel, gate metal or fixed charge, and the layer was put at the interface by hand. The potentials have no explicit long-range electrostatics. PET-MAD's energies favour large dipoles more than r²SCAN's do, so it probably exaggerates differences between layers. The slab's free faces can set its gap. The melt's height is fixed by an assumed volume for each oxide, which the added thickness mostly repeats.", "note": "This is one small glass. Its step scatters from glass to glass by 0.6 to 1.2 V, depending on the layer, so only the mean of many is a prediction. A state's shares are as the DFT code divides it among the atoms, and another division would give other shares.", "zero_of_the_shifts": "The blank only adds HfO₂ to HfO₂, which should shift nothing, yet its vacuum step lies 0.26 ± 0.05 V from that of the stack with no layer, for an unknown cause. So the zero of these shifts is unsure by about that much, and those from the blank were mostly more negative than the measured ones. This layer's mean shift is negative from the blank and positive from the stack with no layer, so the calculation doesn't show which way it moves a threshold.", "threshold_shift_of_all_cells_V": {"mean": -0.136, "standard_error": 0.066, "cells": 128, "mean_from_the_stack_with_no_layer": 0.129}, "r2SCAN": {"vacuum_step_hafnia_less_silica_eV": -1.121, "slab_gap_eV": 4.277, "highest_filled_state_shares": {"O": 0.95, "Si": 0.0, "Hf": 0.03, "Sc": 0.02, "Y": 0.0}, "lowest_empty_state_shares": {"O": 0.38, "Si": 0.0, "Hf": 0.6, "Sc": 0.02, "Y": 0.0}, "threshold_shift_V": 0.155, "largest_force_left_eV_per_angstrom": 0.101, "dopants": {"Sc": {"effective_coordination_number": 4.32, "oxygen_bond_angstrom": 2.034, "share_of_its_oxygens_on_Si": 0.36, "share_of_its_oxygens_on_Hf": 0.68}, "Y": {"effective_coordination_number": 5.14, "oxygen_bond_angstrom": 2.262, "share_of_its_oxygens_on_Si": 0.44, "share_of_its_oxygens_on_Hf": 0.56}}, "Si_O_Si_bridges": 42, "oxygens_on_one_Si": 12, "O_O_bonds": 0}, "HSE06_on_that_structure": {"vacuum_step_hafnia_less_silica_eV": -1.188, "slab_gap_eV": 5.365}, "structure_from_the_learned_potentials": {"cell_angstrom": [10.5, 10.5, 29.0], "elements": "O Si Si Si O O O Si O O O O O O O Si O O Si Si O O Si O O Si O O Si O Si O Si O Si O O O Si O O O O O Si Si O O O Si O O O O Si O O Si O O O O O Si O Si O Si Si Si O O O O Hf O O O Hf Hf O Hf O Hf Hf O O Hf O O O O Hf O O O O Hf Hf O O O Hf O O Hf O O O O Hf O Hf Hf O O Hf Hf Hf O O O O O O O O O Hf O O Hf Hf Hf Hf O O O O Hf O O O O Sc Y O O O O Sc O O Sc Sc O Y O Sc Sc O O O O", "tags": "00010101100101010011101101110001011110000001000010010101011110101100010112121211111222221212111212222222112122211212121121221211112122121122211111111111111111111111", "positions_angstrom": [[7.743, 0.365, 5.702], [9.655, 6.299, 8.321], [7.18, 1.645, 6.578], [8.772, 6.945, 11.283], [1.966, 5.513, 5.904], [2.869, 3.779, 9.969], [10.245, 7.582, 7.536], [2.419, 8.77, 10.349], [2.244, 6.965, 16.136], [6.762, 8.245, 5.508], [7.498, 1.3, 8.156], [2.511, 7.168, 10.299], [8.402, 5.485, 7.671], [7.463, 1.269, 14.931], [0.429, 5.288, 8.243], [1.319, 8.314, 16.002], [3.124, 0.401, 6.929], [3.268, 7.054, 7.667], [1.944, 8.24, 13.107], [2.706, 2.762, 11.314], [7.258, 6.302, 11.231], [9.973, 4.476, 5.951], [5.702, 6.614, 11.274], [3.787, 9.563, 10.83], [5.882, 6.712, 7.495], [7.904, 1.748, 13.441], [9.615, 6.034, 12.257], [7.344, 10.169, 10.254], [1.796, 0.036, 7.799], [5.55, 1.588, 6.378], [4.544, 6.226, 8.254], [1.459, 8.973, 11.713], [3.195, 3.532, 8.345], [9.312, 6.811, 9.772], [8.66, 10.087, 11.244], [5.608, 8.109, 11.912], [7.729, 8.869, 15.549], [1.057, 1.199, 8.693], [6.973, 10.341, 8.704], [4.412, 6.795, 5.369], [4.245, 4.676, 7.871], [9.366, 8.758, 5.517], [4.045, 2.17, 8.454], [3.73, 4.944, 15.327], [7.913, 9.271, 6.097], [8.308, 4.665, 6.273], [7.144, 5.593, 5.47], [2.264, 9.379, 8.844], [1.817, 1.444, 11.102], [2.872, 6.86, 6.089], [5.365, 10.351, 8.346], [4.927, 6.357, 9.847], [7.734, 9.245, 7.746], [5.291, 0.036, 12.906], [6.051, 6.814, 5.884], [10.221, 2.827, 10.656], [7.751, 3.126, 6.247], [4.534, 9.278, 12.214], [1.101, 8.68, 14.431], [4.12, 2.273, 11.913], [9.966, 0.151, 10.468], [1.903, 3.441, 7.333], [6.551, 2.331, 12.723], [0.908, 4.65, 6.81], [2.045, 6.639, 12.977], [5.101, 1.673, 13.044], [0.64, 10.018, 6.828], [0.274, 8.526, 6.337], [4.538, 0.976, 7.496], [0.414, 1.463, 10.194], [1.712, 7.989, 5.699], [8.777, 8.529, 11.666], [3.088, 4.973, 17.816], [2.237, 5.796, 21.81], [8.859, 2.35, 19.333], [10.21, 2.301, 21.604], [1.813, 2.78, 16.544], [2.238, 9.296, 21.813], [10.467, 5.82, 19.357], [1.758, 4.768, 15.929], [10.069, 0.542, 16.275], [4.364, 5.364, 19.597], [5.398, 6.957, 15.137], [3.703, 9.295, 23.21], [6.368, 0.552, 22.108], [7.483, 2.303, 21.811], [4.955, 5.801, 21.626], [6.368, 7.55, 22.109], [6.177, 0.599, 19.934], [4.998, 0.549, 23.583], [0.52, 4.996, 17.594], [7.814, 4.052, 23.627], [5.87, 9.266, 18.968], [1.013, 4.276, 20.08], [8.858, 4.445, 19.521], [7.48, 9.302, 21.814], [6.024, 0.196, 16.731], [3.703, 2.295, 23.21], [8.96, 2.3, 23.191], [10.252, 7.55, 23.558], [7.812, 0.553, 23.626], [10.209, 5.799, 21.603], [3.702, 5.795, 23.208], [4.955, 9.301, 21.627], [8.92, 7.177, 19.184], [4.214, 6.554, 16.826], [2.555, 7.545, 23.627], [4.021, 10.06, 19.152], [2.555, 4.045, 23.626], [4.999, 7.547, 23.584], [1.123, 0.545, 22.091], [5.592, 5.616, 17.979], [9.592, 9.219, 19.592], [1.123, 4.045, 22.089], [2.08, 3.906, 12.286], [2.555, 0.545, 23.631], [5.882, 2.194, 16.18], [8.96, 5.799, 23.191], [7.341, 5.74, 19.055], [8.899, 0.509, 19.968], [10.254, 4.047, 23.559], [7.977, 9.289, 18.187], [10.251, 0.55, 23.559], [4.999, 4.049, 23.585], [6.334, 7.477, 19.911], [4.956, 2.302, 21.628], [5.252, 8.321, 17.245], [0.173, 4.598, 14.817], [1.975, 3.436, 18.58], [0.929, 7.588, 19.93], [2.238, 2.294, 21.813], [4.434, 1.685, 19.53], [1.123, 7.546, 22.089], [8.959, 9.3, 23.191], [1.152, 0.866, 17.294], [7.482, 5.801, 21.812], [8.126, 5.729, 17.114], [6.203, 4.326, 20.026], [7.813, 7.55, 23.625], [6.368, 4.051, 22.109], [10.208, 9.3, 21.604], [3.583, 7.188, 18.917], [0.726, 10.038, 18.909], [8.438, 0.496, 12.567], [5.349, 5.156, 14.317], [10.354, 4.095, 12.529], [10.444, 7.999, 16.78], [8.93, 2.95, 13.705], [6.642, 3.956, 15.371], [2.134, 9.493, 16.826], [8.16, 0.192, 16.547], [3.555, 3.602, 19.924], [4.871, 5.616, 12.283], [8.556, 7.666, 16.906], [2.471, 8.835, 18.949], [3.497, 8.803, 13.382], [8.804, 3.914, 15.934], [2.52, 1.515, 18.842], [5.813, 9.02, 15.469], [2.891, 5.696, 11.505], [4.955, 2.506, 17.859], [0.085, 2.276, 18.475], [4.667, 1.999, 14.566], [7.945, 2.298, 17.483]]}, "structure_after_r2SCAN": {"cell_angstrom": [10.5, 10.5, 29.0], "elements": "O Si Si Si O O O Si O O O O O O O Si O O Si Si O O Si O O Si O O Si O Si O Si O Si O O O Si O O O O O Si Si O O O Si O O O O Si O O Si O O O O O Si O Si O Si Si Si O O O O Hf O O O Hf Hf O Hf O Hf Hf O O Hf O O O O Hf O O O O Hf Hf O O O Hf O O Hf O O O O Hf O Hf Hf O O Hf Hf Hf O O O O O O O O O Hf O O Hf Hf Hf Hf O O O O Hf O O O O Sc Y O O O O Sc O O Sc Sc O Y O Sc Sc O O O O", "tags": "00010101100101010011101101110001011110000001000010010101011110101100010112121211111222221212111212222222112122211212121121221211112122121122211111111111111111111111", "positions_angstrom": [[7.743, 0.365, 5.702], [9.655, 6.299, 8.321], [7.18, 1.645, 6.578], [8.738, 6.888, 11.264], [1.966, 5.513, 5.904], [2.797, 3.739, 9.944], [10.245, 7.582, 7.536], [2.372, 8.637, 10.275], [2.038, 6.797, 15.875], [6.762, 8.245, 5.508], [7.498, 1.3, 8.156], [2.379, 7.037, 10.177], [8.402, 5.485, 7.671], [7.267, 1.068, 14.692], [0.429, 5.288, 8.243], [1.118, 8.144, 15.814], [3.124, 0.401, 6.929], [3.268, 7.054, 7.667], [1.865, 8.16, 13.012], [2.628, 2.688, 11.271], [7.227, 6.254, 11.161], [9.973, 4.476, 5.951], [5.672, 6.534, 11.266], [3.785, 9.337, 10.761], [5.882, 6.712, 7.495], [7.836, 1.64, 13.292], [9.558, 5.959, 12.233], [7.311, 10.11, 10.245], [1.796, 0.036, 7.799], [5.55, 1.588, 6.378], [4.544, 6.226, 8.254], [1.415, 8.889, 11.615], [3.195, 3.532, 8.345], [9.318, 6.806, 9.768], [8.66, 9.996, 11.182], [5.553, 7.977, 12.016], [7.54, 8.71, 15.244], [1.057, 1.199, 8.693], [6.973, 10.341, 8.704], [4.412, 6.795, 5.369], [4.245, 4.676, 7.871], [9.366, 8.758, 5.517], [4.045, 2.17, 8.454], [3.62, 4.812, 15.082], [7.913, 9.271, 6.097], [8.308, 4.665, 6.273], [7.144, 5.593, 5.47], [2.264, 9.379, 8.844], [1.714, 1.381, 11.111], [2.872, 6.86, 6.089], [5.365, 10.351, 8.346], [4.883, 6.407, 9.838], [7.734, 9.245, 7.746], [5.216, -0.052, 12.817], [6.051, 6.814, 5.884], [10.108, 2.728, 10.57], [7.751, 3.126, 6.247], [4.469, 9.164, 12.18], [0.907, 8.561, 14.255], [4.074, 2.17, 11.735], [9.941, 0.029, 10.349], [1.903, 3.441, 7.333], [6.527, 2.192, 12.473], [0.908, 4.65, 6.81], [2.053, 6.572, 12.885], [5.067, 1.597, 12.867], [0.64, 10.018, 6.828], [0.274, 8.526, 6.337], [4.538, 0.976, 7.496], [0.346, 1.381, 10.158], [1.712, 7.989, 5.699], [8.738, 8.46, 11.659], [2.846, 4.812, 17.518], [1.998, 5.623, 21.459], [8.671, 2.149, 19.088], [9.971, 2.128, 21.252], [1.617, 2.6, 16.222], [1.998, 9.124, 21.462], [10.228, 5.646, 18.997], [1.654, 4.598, 15.639], [9.903, 0.344, 15.964], [4.119, 5.188, 19.265], [5.319, 6.781, 14.91], [3.464, 9.122, 22.859], [6.128, 0.379, 21.757], [7.244, 2.131, 21.46], [4.716, 5.629, 21.275], [6.128, 7.377, 21.758], [5.985, 0.474, 19.601], [4.759, 0.376, 23.232], [0.275, 4.766, 17.25], [7.574, 3.879, 23.276], [5.699, 9.173, 18.579], [0.757, 4.114, 19.743], [8.622, 4.261, 19.176], [7.241, 9.129, 21.462], [5.863, 0.013, 16.534], [3.464, 2.122, 22.859], [8.721, 2.128, 22.84], [10.013, 7.378, 23.207], [7.573, 0.38, 23.275], [9.969, 5.627, 21.252], [3.463, 5.623, 22.857], [4.716, 9.128, 21.276], [8.684, 6.999, 18.919], [4.028, 6.428, 16.531], [2.316, 7.372, 23.276], [3.837, 9.923, 18.837], [2.316, 3.873, 23.275], [4.759, 7.374, 23.232], [0.884, 0.373, 21.74], [5.375, 5.475, 17.669], [9.438, 9.012, 19.23], [0.884, 3.872, 21.737], [2.007, 3.824, 12.251], [2.316, 0.372, 23.28], [5.816, 2.064, 16.01], [8.721, 5.626, 22.84], [7.105, 5.592, 18.772], [8.698, 0.288, 19.622], [10.014, 3.874, 23.208], [7.805, 9.093, 17.856], [10.012, 0.377, 23.208], [4.759, 3.876, 23.233], [6.108, 7.351, 19.559], [4.717, 2.129, 21.276], [4.988, 8.203, 16.924], [0.036, 4.523, 14.583], [1.743, 3.263, 18.273], [0.692, 7.418, 19.59], [1.999, 2.121, 21.461], [4.214, 1.535, 19.22], [0.883, 7.374, 21.737], [8.72, 9.127, 22.84], [0.972, 0.697, 16.993], [7.243, 5.628, 21.46], [7.949, 5.586, 16.854], [5.957, 4.154, 19.695], [7.574, 7.377, 23.274], [6.128, 3.878, 21.758], [9.969, 9.127, 21.252], [3.361, 7.02, 18.613], [0.58, 9.923, 18.675], [8.508, 0.428, 12.478], [5.309, 4.945, 14.172], [10.232, 3.986, 12.422], [10.26, 7.85, 16.638], [8.842, 2.832, 13.634], [6.612, 3.793, 15.213], [1.96, 9.317, 16.599], [8.008, 0.002, 16.265], [3.296, 3.444, 19.631], [4.842, 5.454, 12.164], [8.345, 7.496, 16.585], [2.294, 8.691, 18.71], [3.397, 8.775, 13.357], [8.792, 3.78, 15.837], [2.321, 1.358, 18.508], [5.621, 8.866, 15.163], [2.843, 5.601, 11.417], [4.75, 2.404, 17.588], [-0.137, 2.099, 18.145], [4.619, 2.017, 14.349], [7.756, 2.074, 17.224]]}, "run_times": ["melt and quench of 2 cells with the learned potential PET-MAD, 64 runs (164 atoms): 3,015 to 5,520 s each on 4 vCPUs (AMD EPYC, Intel Xeon).", "r²SCAN relaxation, 128 runs (164 atoms): 101 to 997 s each on 16 vCPUs (AMD EPYC, Intel Xeon).", "HSE06 single point, 4 runs (164 atoms): 421 to 898 s each on 16 vCPUs (AMD EPYC, Intel Xeon)."]}